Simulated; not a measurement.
{"formula": "TiO2", "space_group": "P4_2/mnm", "property": "point defect", "of": {"defect": "Pd on Ti's site"}, "method": {"name": "DD-RSH-CAM supercell at one k-point, with the atoms relaxed from where r²SCAN left them after a search in PBEsol, and corrected for its size, with r²SCAN's changes of energy in a larger supercell of 192 atoms", "program": "VASP 6.6.1, with our DFT code for the band gap and the permittivities, and pydefect 0.10.1 for the correction", "known_error": "Only four levels of V to Ni in semiconductors were checked, which were 0.5 eV from measured ones on average and up to 1.2; those tests had no larger supercell, no relaxation in the hybrid and no 4d or 5d guest. This method failed a later check on impurities of many sorts, though it would have passed without the cases in Ge. It missed 6 of 24 measured levels, and we allowed at most a fifth. With each missed one put at a band edge, it was off by 19% of the gap on average, and a guess of mid-gap by 28%. That leaves out 82 more, which it hadn't settled or hadn't been run for. Of the 17 in hosts other than Ge it missed 3, and was off by 14%, against that guess's 25%."}, "notes": ["Charges from 0 to −4 were calculated, in a supercell of 78 atoms whose images lie 9.7 Å apart. There, at one mean-value k-point, away from Γ, VASP relaxed 21 defect structures with PBEsol, and then, with r²SCAN, the best at each charge that the defect held. A relaxation stops, often at its first step in the second functional, once it is predicted to gain under 4 meV more in the first or 8 meV in the second, and that gain is counted. One that runs out of steps may have up to 50 meV left. The size correction (after Kumagai and Oba) uses a static permittivity of over 200.", "Each charge's spin was chosen at a k-point that splits degenerate levels, and in PBEsol unless another came close there, so a higher one may be the true one. Only the nearest neighbours are listed, so longer bonds may be left out.", "The remaining notes are on the crystal's structure and ground state.", "A real form can lie above another if it is made at high pressure or temperature. DFT can also misrank two forms, as r²SCAN puts rutile above anatase, and hcp Co above bcc.", "The gap in r²SCAN is typically 20 to 30% too narrow, by our tests."], "caution": "Some of these results are doubtful; see the notes after them.", "values": {"host_band_gap_eV": 4.07, "stable_charges": [0, -1, -2, -3], "further_charges_may_be_stable": true, "transition_levels": [{"charges": "0/-1", "above_valence_band_eV": 2.03, "below_conduction_band_eV": 2.04}, {"charges": "-1/-2", "above_valence_band_eV": 2.17, "below_conduction_band_eV": 1.9}, {"charges": "-2/-3", "above_valence_band_eV": 3.76, "below_conduction_band_eV": 0.31}], "capture_of_a_carrier": {"charge_before": 0, "captures": "electron", "zero_phonon_line_eV": 2.04, "relaxation_energy_eV": 1.09, "mean_phonon_energy_meV": 82, "huang_rhys_factor": 13.2, "classical_barrier_to_nonradiative_capture_eV": 0.21, "emission_peak_if_radiative_eV": 0.95, "emission_width_at_300_K_eV": 0.73}}, "structure": {"cell": {"a": 4.597, "c": 2.954}, "sites": [["Ti", "2a", 0, 0, 0], ["O", "4f", 0.3046, 0.3046, 0]], "relaxed_in": "r²SCAN", "starting_structure": "a measured one from the Crystallography Open Database"}, "ground_state": {"method": "r²SCAN", "program": "our DFT code", "energy_above_hull_meV_per_atom": 14, "magnetic_order": "none"}, "notes_on_the_results": {"notes": ["VASP then relaxed the perfect cell and five of the defect's structures in DD-RSH-CAM, on the same lattice. The perfect cell's atoms moved by up to 0.01 Å, which gained 0.06 eV, and the defect's structures were given the same moves beforehand. The valence-band top is the perfect cell's highest level, moved by r²SCAN's step from its k-point to the true top. The gap of 4.07 eV is DD-RSH-CAM's by our DFT code on r²SCAN's structure, plus the 0.02 eV by which relaxing widened it at the cell's k-point. DD-RSH-CAM's share of exact exchange falls from 100% at short range to 14% at long range, which is the inverse of the crystal's electronic permittivity, and is half way between at 0.3 Å. Where a band edge is made of d levels whose shell isn't full, DD-RSH-CAM's gap can be far too wide: by 1 to 3 eV in the monoxides from MnO to NiO (Liu et al., 2020, J. Phys.: Condens. Matter 32, 015502). In our tests it is 0.7 eV too wide in TiO₂, whose shell is empty, and in LiCoO₂, whose cobalt has no moment, it is 6.5 eV where HSE06 gives 4.2.", "With r²SCAN, VASP also relaxed the states that are stable or nearly so in a larger supercell, of 192 atoms whose images lie 13.0 Å apart, and corrected them likewise. That changed their energies by −0.01 eV at 0, 0.00 eV at −1, +0.07 eV at −2, +0.06 eV at −3 and +0.15 eV at −4. DD-RSH-CAM wasn't run in that cell, and its energies at those charges are given the same changes.", "As the Fermi level rises through the gap, the defect's charge goes from 0 to −1, then −2, then −3. (0/−1) lies 2.03 eV above the valence-band top and 2.04 eV below the conduction-band bottom. (−1/−2) lies 2.17 eV above the valence-band top and 1.90 eV below the conduction-band bottom. (−2/−3) lies 3.76 eV above the valence-band top and 0.31 eV below the conduction-band bottom. No positive state was found to be stable in the gap.", "Counting from the valence-band top, the study from r²SCAN's energies, in HSE06's gap of 3.4 eV, has (0/−1) at 2.00 eV; (−1/−2) at 2.19 eV; (−2/−3) at 2.84 eV; (−3/−4) at 3.05 eV. That puts (0/−1) 1.38 eV, (−1/−2) 1.19 eV, (−2/−3) 0.54 eV and (−3/−4) 0.33 eV below HSE06's conduction-band bottom.", "At a charge of −2, with two unpaired electrons and 70% of the atoms' spin on one Pd, it has 6 O at 2.11 to 2.16 Å, where Ti had 6 O at 1.94 to 1.99 Å. At a charge of −3, with one unpaired electron and 53% of the atoms' spin on one Pd, it has 6 O at 2.14 to 2.19 Å, where Ti had 6 O at 1.94 to 1.99 Å. At a charge of −1, with one unpaired electron and 70% of the atoms' spin on one Pd, it has 6 O at 2.02 to 2.14 Å, where Ti had 6 O at 1.94 to 1.99 Å. At a charge of 0, it has 6 O at 1.98 Å, where Ti had 6 O at 1.94 to 1.99 Å.", "The defect's own relaxation in DD-RSH-CAM gained 0.00 eV at 0, 0.03 eV at −1, 0.06 eV at −2, 0.10 eV at −3 and 0.19 eV at −4.", "At a charge of 0 the defect can capture an electron from the conduction-band bottom, which frees 2.04 eV. The atoms then move, by 1.5 amu^½ Å in mass-weighted distance, and give 1.09 eV to phonons, so the emission peaks at 0.95 eV. Of that relaxation, 0.30 eV is the correction for the cell's size, mostly for the ions' polarisation beyond it. The motion and its forces are only those within the cell. By the forces that set off that motion, the phonons' mean energy is 82 meV, and so the Huang–Rhys factor is 13. That makes the band 0.70 eV wide at half its height in the cold, and 0.73 eV at 300 K. The two states' parabolas cross 0.21 eV up, which is the classical barrier to capture without light. Any error in DD-RSH-CAM's gap passes into these energies. Stiff modes rule the phonons' mean energy, so the Huang–Rhys factor is a lower bound. This isn't the light of a transition within Pd's own d or f shells, which wasn't calculated. This hybrid's light wasn't checked against measurement.", "Where Pd has a partly filled d or f shell, its levels are less sure, since its starting structures and spins come from semilocal functionals, and a hybrid too can misplace such a shell. No run was made at a positive charge, since the search stops where PBEsol shows no level of the defect's own for more holes, so such a state isn't ruled out. Not every starting structure settled in the search for a distortion that traps a hole at a charge of −4, so a lower state at a charge of −3 may have been missed.", "The charge −1 is stable by only 0.07 eV, which is within this method's error, so it may not be stable at all.", "The functionals r²SCAN, HSE06 and DD-RSH-CAM agree that this defect can turn negative (an acceptor level), but not on its charges: in r²SCAN it is stable at a charge of 0, −1, −2, −3 and −4; in HSE06 and DD-RSH-CAM at 0, −1, −2 and −3. A level counts here however deep it is, and needn't dope the crystal. Further charges may be stable in each. Of the levels that can be compared, (−1/−2) differs most: r²SCAN, HSE06 and DD-RSH-CAM put it 65%, 63% and 53% of the way up their gaps, and differ by 12% of the gap. These results aren't independent: each hybrid starts from r²SCAN's structures and spins and tries no other charge, and r²SCAN takes HSE06's band edges.", "Across a series of dopants on Ti's site in this crystal, r²SCAN, HSE06 and DD-RSH-CAM mostly agree on the trend of the levels that all three give as values. Among 10 dopants, 41 pairs of those levels have the same charges and lie at least 5% of the gap apart in some functional, and all three put 37 of these pairs in the same order. That leaves out any level that one of them doesn't settle, on which they may agree less. On whether a dopant can turn positive, negative, both or neither anywhere in the gap, they agree for 12 of the 13 whose stable charges all three give.", "The remaining notes are on the crystal's structure and ground state.", "The crystal lies 14 meV per atom above another structure of this formula, a measured one (COD 7206075) in space group I4_1/amd."]}, "run_times": {"this_property": ["Our DFT code, r²SCAN DFPT permittivity and Born charges with their ground state (6 atoms, 216 k-points, further k-points of its own for the field's response): 11 s on 4 vCPUs (AMD EPYC).", "Our DFT code, RPA@r²SCAN dielectric matrix at one q-point with its ground state (6 atoms, 8 k-points, 560 empty bands, 150 eV screening cutoff): 6 s on 4 vCPUs (AMD EPYC).", "Our DFT code, DD-RSH-CAM single point (6 atoms, 200 k-points): 11 s on 16 vCPUs (AMD EPYC).", "Our DFT code, DD-RSH-CAM's screened stand-in single point with band energies (6 atoms, 200 k-points, bands at 3 k-points): 23 s on 16 vCPUs (AMD EPYC).", "Our DFT code, r²SCAN single point (6 atoms, 144 k-points): 5 s on 4 vCPUs (AMD EPYC).", "Our DFT code, HSE06 single point with band energies (6 atoms, 200 k-points, bands at 3 k-points): 17 s on 16 vCPUs (AMD EPYC).", "Our DFT code, r²SCAN single point with band energies (6 atoms, 490 k-points, bands at 4 k-points): 9 s on 4 vCPUs (Intel Xeon).", "Our DFT code, r²SCAN DFPT Γ-point phonons, permittivity and Born charges with their ground state (6 atoms, 216 k-points, further k-points of its own for the field's response): 23 s on 4 vCPUs (AMD EPYC).", "Our DFT code, r²SCAN DFPT Γ-point phonons with their ground state (6 atoms, 882 k-points): 14 s on 16 vCPUs (AMD EPYC).", "pydefect, finite-size charge corrections, 34 runs: 1 to 4 s each on 4 vCPUs (AMD EPYC), summing to 91 s.", "Its runs, timed or not, include those on the perfect crystal, and the semilocal search for the defect's structures."]}}